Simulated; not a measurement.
{"formula": "EuTiO3", "space_group": "Pm-3m", "property": "the elastic constants, and the bulk, shear and Young's moduli", "method": {"name": "small strains, starting from the crystal as relaxed in rVV10", "program": "VASP 6.6.1", "run_in": "rVV10", "as_run": ["VASP strained the relaxed crystal, in rVV10."], "in_general": "The cell is strained slightly along each independent direction, its atoms are relaxed, and the elastic constants are read from the stresses, in the ground state's own method and magnetic order. The moduli are Hill's means for a dense polycrystal at 0 K. They say how a perfect crystal gives at first, and nothing of when it yields or breaks. Our DFT code, VASP or ABINIT gives the forces and stresses, and our own scripts fit the constants to them. Outside our DFT code they also relax the atoms, and they correct VASP's stress for its cutoff.", "caveats": ["The ground state's runs didn't search the filling of the open d or f shell, so a state of lower energy, perhaps with a gap, may have been missed."]}, "notes": ["VASP strained the relaxed crystal, in rVV10."], "values": {"bulk_modulus_in_GPa": 179, "shear_modulus_in_GPa": 100, "Young's_modulus_in_GPa": 254}, "structure": {"cell": {"a": 3.936}, "sites": [["Eu", "1a", 0, 0, 0], ["Ti", "1b", 0.5, 0.5, 0.5], ["O", "3c", 0, 0.5, 0.5]], "relaxed_in": "rVV10", "starting_structure": "a measured one from the Crystallography Open Database"}, "notes_on_the_results": {"notes": ["Elastic constants in GPa (atoms relaxed under strains of about 2%): C₁₁ = 331, C₁₂ = 103, C₄₄ = 92.4.", "A polycrystal, by Hill's mean: bulk modulus 179 GPa, shear modulus 100 GPa, Young's modulus 254 GPa, Poisson's ratio 0.26."]}, "run_times": {"this_calculation": ["The learned potential PET-OMat, finite-difference Hessian to precondition DFT's relaxation, 3 runs (10 atoms): 1 s each on 4 vCPUs (Intel Xeon), summing to 3 s.", "VASP, rVV10 relaxation in a fixed cell for the elastic constants, 3 runs (10 atoms, 11×11×11 k-mesh, spin-polarised, 1 step): 7.2 to 15 min each on 16 vCPUs, summing to 34 min.", "Together these used 9.2 vCPU-hours."]}}